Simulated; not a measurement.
{"formula": "Tl2CeScSe4", "space_group": "P2/m", "property": "a calculation that gave no result", "of": {"calculation": "an absorption spectrum", "settings": {"gap": "HSE06", "wavelength": 589, "thickness": 500}}, "method": {"name": "an absorption spectrum, for the crystal as relaxed in r²SCAN+rVV10", "program": "dft"}, "notes": ["The remaining notes are on the crystal's structure and ground state.", "r²SCAN leaves the 4f electron of trivalent Ce at the Fermi level, which can make an insulator a metal. A partly filled 4f shell has several states in r²SCAN, and a calculation can end in one that is up to 0.1 eV per atom above the lowest.", "The ground state leaves out spin–orbit coupling, which may narrow its gap.", "Beside the open 4f shell of trivalent Ce, Eu or Yb, the gap in r²SCAN+rVV10 usually opens at the 4f levels, and was 4 to 8 times too narrow in our tests on five oxides.", "r²SCAN+rVV10 can choose the wrong magnetic order, or give one to a crystal that really has none."], "caution": "The crystal's structure or ground state is in some doubt; see the notes after the results.", "structure": {"cell": {"a": 7.178, "b": 4.129, "c": 8, "beta": 107.09}, "sites": [["Tl", "1a", 0, 0, 0], ["Tl", "1e", 0.5, 0.5, 0], ["Ce", "1f", 0, 0.5, 0.5], ["Sc", "1g", 0.5, 0, 0.5], ["Se", "2m", 0.2568, 0, 0.7083], ["Se", "2n", 0.2855, 0.5, 0.3005]], "relaxed_in": "r²SCAN+rVV10", "starting_structure": "a calculated one from the Alexandria database"}, "ground_state": {"method": "r²SCAN+rVV10", "program": "dft", "energy_above_hull_meV_per_atom": 27, "magnetic_order": "ferromagnetic", "kind_of_order_is_decided_in_this_method": false}, "notes_on_the_results": {"notes": ["The electrons settled in another state when the spectrum was calculated.", "The remaining notes are on the crystal's structure and ground state.", "The magnetic order is undecided, since the lowest states are too close to rank with confidence.", "The magnetic order is in doubt, since the runs that ranked the orders may have filled the orbitals differently."]}, "run_times": {"this_calculation": ["r²SCAN+rVV10 single point with independent-particle optics (8 atoms, 168 k-points, 1 k-point for the optics, 30 empty bands, spin-polarised): 2.2 min on 16 vCPUs (Intel Xeon)."]}}